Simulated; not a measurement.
{"material": "amorphous SiO₂/largely crystalline HfO₂ with an oxide layer of 75% In and 25% Ho", "family": "dipole layers between amorphous silica and largely crystalline hafnia", "design": {"dopant": "Ho", "codopant": "In", "share": 75}, "added_cations_1e14_per_cm2": {"Ho": 1.81, "In": 5.44}, "method": "Learned potentials made this structure. NEP89 quenched the two films, and PET-MAD relaxed them, and then, with every mass set to 25 u, melted the middle of the stack at 5000 K, held it at 3200 K for 4.5 ps, cooled it to 1400 K in 9 ps and then to 100 K, and relaxed it. r²SCAN in our DFT code at 500 eV (PAW, Γ point, dipole correction) then relaxed it for up to 12 steps, towards 0.12 eV/Å. Atoms tagged 0 stayed where the potentials put them, and those tagged 2 moved as one body. The undoped stacks' and crystalline oxides' values were calculated beforehand in our DFT code, with the same PAW files. A threshold shift is the vacuum step of a blank, which is the same stack with a layer of HfO₂, less this stack's. The learned potential is poor for open 4f shells, so it melted Y in place of Ho, and only the DFT relaxation tells the two apart. There Ho is trivalent, with its 4f electrons held in the core, so their levels are left out of the gap.", "check_against_measurements": "This method missed its check: for six elements, differences between mean shifts were 0.32 V off, where 0.25 was allowed and predicting no change gives 0.44. That supports a large change's direction, and not its size. The other quantities are unchecked. No measured shift was compared for Ho. No measured shift was compared for In.", "limits": "There is no silicon channel, gate metal or fixed charge, and the layer was put at the interface by hand. The potentials have no explicit long-range electrostatics. PET-MAD's energies favour large dipoles more than r²SCAN's do, so it probably exaggerates differences between layers. The slab's free faces can set its gap. The melt's height is fixed by an assumed volume for each oxide, which the added thickness mostly repeats.", "note": "This is one small glass. Its step scatters from glass to glass by 0.6 to 1.2 V, depending on the layer, so only the mean of many is a prediction. A state's shares are as our DFT code divides it among the atoms, and another division would give other shares.", "caution": "Some of these results are doubtful; see the notes after them.", "zero_of_the_shifts": "The blank only adds HfO₂ to HfO₂, which should shift nothing, yet its vacuum step lies 0.26 ± 0.05 V from that of the stack with no layer, for an unknown cause. So the zero of these shifts is unsure by about that much, and those from the blank were mostly more negative than the measured ones. This layer's mean shift is negative from the blank and positive from the stack with no layer, so the calculation doesn't show which way it moves a threshold.", "threshold_shift_of_all_cells_V": {"mean": -0.193, "standard_error": 0.067, "cells": 126, "mean_from_the_stack_with_no_layer": 0.059}, "r2SCAN": {"vacuum_step_hafnia_less_silica_eV": -0.405, "slab_gap_eV": 2.532, "highest_filled_state_shares": {"O": 0.96, "Si": 0.0, "Hf": 0.04, "In": 0.0, "Ho": 0.0}, "lowest_empty_state_shares": {"O": 0.49, "Si": 0.01, "Hf": 0.05, "In": 0.44, "Ho": 0.01}, "threshold_shift_V": -1.222, "largest_force_left_eV_per_angstrom": 0.374, "dopants": {"Ho": {"effective_coordination_number": 4.97, "oxygen_bond_angstrom": 2.236, "share_of_its_oxygens_on_Si": 0.3, "share_of_its_oxygens_on_Hf": 0.6}, "In": {"effective_coordination_number": 4.41, "oxygen_bond_angstrom": 2.115, "share_of_its_oxygens_on_Si": 0.26, "share_of_its_oxygens_on_Hf": 0.7}}, "Si_O_Si_bridges": 44, "oxygens_on_one_Si": 8, "O_O_bonds": 0}, "structure_from_the_learned_potentials": {"cell_angstrom": [10.5, 10.5, 29.0], "elements": "O O O Si O Si Si Si O O O O O O Si O Si Si O O O O O O Si O Si O O Si Si Si O Si O O O Si Si O O O O O O O O Si O O O Si O Si O O O O O O Si O Si O Si O Si O Si O Si O O O O O O O Hf O O O O O O Hf Hf Hf O Hf O Hf O O Hf O O O O O O O O O O Hf O O Hf O O O O Hf O Hf Hf O O O O Hf O Hf O O Hf O O O Hf Hf O O Hf Hf Hf Hf O Hf Hf O O Hf O O In In Ho O O O O O Ho O In In O O O O In In", "tags": "10100011111111100111100011000101010111110011101110101110000000100111000011211211212212221111122212121121122211221111222221211221111121222221222111111111111111111111", "positions_angstrom": [[2.396, 7.253, 12.384], [4.009, 0.845, 5.772], [1.478, 1.76, 12.021], [4.506, 9.771, 5.887], [3.148, 3.468, 6.239], [2.521, 4.906, 6.836], [3.077, 4.87, 9.784], [8.997, 2.975, 9.288], [5.417, 9.753, 12.525], [9.099, 6.486, 14.664], [9.717, 2.711, 12.978], [9.875, 0.276, 11.78], [1.845, 5.37, 10.748], [10.028, 8.322, 12.916], [4.81, 0.202, 13.797], [4.399, 2.02, 8.132], [7.486, 9.611, 6.078], [3.998, 2.171, 9.677], [4.087, 9.697, 14.799], [3.426, 0.835, 10.373], [7.752, 9.274, 12.037], [7.993, 0.663, 5.937], [10.472, 0.589, 6.322], [8.596, 8.468, 5.664], [6.531, 10.167, 11.358], [6.242, 7.096, 11.39], [9.773, 7.464, 6.22], [3.448, 8.718, 5.176], [9.188, 4.302, 8.349], [2.706, 0.762, 11.833], [3.411, 1.947, 6.835], [10.424, 7.153, 14.008], [0.634, 7.739, 5.33], [10.366, 1.85, 11.806], [2.069, 1.305, 7.493], [3.916, 8.132, 10.505], [2.232, 9.716, 11.906], [9.376, 9.256, 11.771], [1.922, 5.69, 12.359], [7.7, 3.311, 10.185], [2.666, 6.396, 6.128], [0.243, 10.16, 8.717], [9.444, 8.573, 10.3], [2.853, 3.284, 9.856], [0.459, 5.777, 13.135], [9.349, 5.873, 6.147], [6.053, 9.819, 9.863], [2.459, 8.311, 11.141], [1.407, 8.083, 9.916], [8.902, 1.745, 8.215], [5.225, 2.74, 10.506], [9.834, 4.478, 6.861], [6.507, 3.566, 12.627], [6.637, 2.748, 11.259], [10.151, 2.545, 10.339], [1.863, 9.152, 7.016], [10.144, 7.732, 7.797], [6.03, 9.548, 5.306], [9.42, 3.087, 6.056], [0.948, 4.583, 7.01], [9.185, 1.55, 6.615], [3.348, 5.159, 8.193], [5.094, 7.012, 10.308], [7.209, 9.273, 7.641], [2.166, 7.961, 5.902], [7.005, 1.178, 11.513], [0.064, 8.591, 9.134], [4.42, 5.526, 10.434], [1.078, 0.036, 7.377], [4.611, 9.432, 7.485], [5.838, 8.989, 8.439], [5.655, 7.423, 8.828], [5.808, 0.756, 20.187], [2.99, 7.862, 19.812], [1.633, 4.287, 23.772], [5.754, 4.179, 20.216], [7.042, 8.504, 15.078], [4.072, 0.778, 23.822], [6.321, 2.518, 16.004], [0.443, 9.537, 18.165], [1.668, 2.54, 21.815], [6.063, 0.948, 14.509], [1.632, 0.786, 23.768], [6.885, 7.781, 23.773], [0.209, 2.476, 18.184], [5.51, 4.281, 22.299], [0.262, 4.283, 22.296], [8.178, 6.03, 23.396], [2.885, 0.755, 19.253], [6.984, 2.437, 19.695], [5.899, 6.089, 14.155], [1.925, 6.049, 19.721], [4.623, 7.282, 16.334], [4.075, 4.28, 23.823], [5.509, 0.779, 22.3], [9.323, 0.782, 23.824], [3.088, 9.171, 17.559], [1.67, 9.531, 21.814], [8.173, 0.796, 19.377], [9.326, 4.282, 23.822], [7.984, 1.268, 16.458], [0.467, 7.795, 20.144], [9.641, 2.534, 22.006], [0.492, 4.342, 19.98], [5.348, 0.824, 16.893], [8.176, 9.529, 23.398], [9.646, 9.535, 22.009], [4.393, 2.529, 22.009], [9.982, 4.466, 18.118], [3.306, 5.91, 18.216], [6.92, 6.032, 21.813], [9.644, 6.032, 22.003], [1.056, 7.663, 15.043], [3.447, 0.661, 17.286], [5.685, 7.872, 20.16], [6.892, 9.996, 16.361], [8.175, 2.531, 23.399], [4.395, 9.528, 22.006], [6.921, 9.526, 21.815], [6.884, 4.284, 23.769], [1.634, 7.78, 23.766], [4.45, 4.297, 18.641], [1.671, 6.028, 21.81], [6.993, 9.523, 19.704], [8.635, 6.139, 17.708], [4.395, 6.029, 22.006], [0.259, 0.785, 22.299], [0.594, 0.784, 20.246], [5.85, 5.941, 18.165], [8.299, 7.882, 19.778], [9.742, 7.818, 18.404], [1.715, 2.488, 19.645], [9.326, 7.78, 23.819], [8.346, 3.992, 19.292], [0.262, 7.781, 22.294], [5.513, 7.779, 22.299], [2.926, 6.029, 23.395], [2.925, 2.531, 23.397], [4.075, 7.779, 23.823], [4.507, 7.651, 18.376], [2.926, 9.528, 23.397], [6.918, 2.53, 21.816], [6.882, 0.78, 23.769], [1.78, 9.549, 19.678], [0.374, 4.121, 16.048], [3.086, 2.886, 17.858], [4.892, 4.449, 13.53], [6.452, 7.825, 13.242], [9.374, 4.251, 14.414], [8.51, 9.298, 17.452], [2.252, 1.236, 15.874], [0.598, 6.185, 18.172], [4.489, 3.475, 15.391], [6.004, 3.02, 17.965], [6.869, 6.355, 16.106], [5.998, 9.091, 17.971], [7.298, 5.933, 19.684], [2.303, 3.273, 15.856], [3.004, 4.188, 20.057], [3.786, 1.181, 12.988], [2.87, 4.711, 13.218], [7.503, 4.105, 15.614], [9.623, 0.69, 17.896], [2.947, 8.162, 15.587]]}, "structure_after_r2SCAN": {"cell_angstrom": [10.5, 10.5, 29.0], "elements": "O O O Si O Si Si Si O O O O O O Si O Si Si O O O O O O Si O Si O O Si Si Si O Si O O O Si Si O O O O O O O O Si O O O Si O Si O O O O O O Si O Si O Si O Si O Si O Si O O O O O O O Hf O O O O O O Hf Hf Hf O Hf O Hf O O Hf O O O O O O O O O O Hf O O Hf O O O O Hf O Hf Hf O O O O Hf O Hf O O Hf O O O Hf Hf O O Hf Hf Hf Hf O Hf Hf O O Hf O O In In Ho O O O O O Ho O In In O O O O In In", "tags": "10100011111111100111100011000101010111110011101110101110000000100111000011211211212212221111122212121121122211221111222221211221111121222221222111111111111111111111", "positions_angstrom": [[2.252, 7.168, 12.373], [4.009, 0.845, 5.772], [1.342, 1.698, 12.0], [4.506, 9.771, 5.887], [3.148, 3.468, 6.239], [2.521, 4.906, 6.836], [3.086, 4.856, 9.755], [8.96, 2.978, 9.273], [5.226, 9.616, 12.396], [8.606, 6.412, 13.893], [9.472, 2.587, 12.877], [9.756, 0.263, 11.565], [1.784, 5.447, 10.532], [9.986, 8.309, 12.654], [4.558, -0.006, 13.626], [4.399, 2.02, 8.132], [7.486, 9.611, 6.078], [3.937, 2.14, 9.67], [3.697, 9.548, 14.582], [3.26, 0.808, 10.275], [7.663, 9.231, 12.022], [7.993, 0.663, 5.937], [10.472, 0.589, 6.322], [8.596, 8.468, 5.664], [6.4, 10.077, 11.374], [6.33, 7.052, 11.267], [9.773, 7.464, 6.22], [3.448, 8.718, 5.176], [9.188, 4.302, 8.349], [2.572, 0.718, 11.751], [3.411, 1.947, 6.835], [10.111, 6.978, 13.592], [0.634, 7.739, 5.33], [10.248, 1.818, 11.727], [2.069, 1.305, 7.493], [3.847, 8.003, 10.512], [2.18, 9.656, 11.883], [9.242, 9.259, 11.603], [1.721, 5.616, 12.163], [7.622, 3.208, 10.146], [2.666, 6.396, 6.128], [0.243, 10.16, 8.717], [9.261, 8.582, 10.135], [2.818, 3.279, 9.846], [0.194, 5.673, 12.733], [9.349, 5.873, 6.147], [5.988, 9.825, 9.839], [2.392, 8.242, 11.137], [1.305, 8.075, 9.94], [8.902, 1.745, 8.215], [5.133, 2.657, 10.59], [9.834, 4.478, 6.861], [6.515, 3.492, 12.631], [6.596, 2.644, 11.259], [10.139, 2.62, 10.307], [1.863, 9.152, 7.016], [10.144, 7.732, 7.797], [6.03, 9.548, 5.306], [9.42, 3.087, 6.056], [0.948, 4.583, 7.01], [9.185, 1.55, 6.615], [3.348, 5.159, 8.193], [5.096, 6.963, 10.293], [7.209, 9.273, 7.641], [2.166, 7.961, 5.902], [6.909, 1.084, 11.542], [0.009, 8.6, 9.117], [4.434, 5.461, 10.442], [1.078, 0.036, 7.377], [4.611, 9.432, 7.485], [5.838, 8.989, 8.439], [5.655, 7.423, 8.828], [5.011, 0.52, 19.827], [2.198, 7.663, 19.462], [0.826, 4.058, 23.439], [4.969, 3.938, 19.914], [6.601, 8.224, 15.056], [3.265, 0.548, 23.489], [5.784, 2.345, 15.842], [-0.29, 9.261, 17.818], [0.862, 2.311, 21.482], [5.801, 0.672, 14.41], [0.825, 0.557, 23.435], [6.078, 7.552, 23.44], [-0.482, 2.312, 17.81], [4.703, 4.052, 21.966], [-0.545, 4.054, 21.963], [7.371, 5.801, 23.063], [2.088, 0.545, 18.857], [6.207, 2.173, 19.417], [5.578, 5.886, 13.879], [1.131, 5.818, 19.391], [3.964, 6.957, 16.025], [3.268, 4.05, 23.49], [4.703, 0.55, 21.966], [8.516, 0.553, 23.491], [2.424, 8.963, 17.14], [0.864, 9.302, 21.481], [7.468, 0.597, 19.341], [8.519, 4.052, 23.489], [7.35, 1.07, 16.472], [-0.298, 7.57, 19.834], [8.834, 2.305, 21.673], [-0.286, 4.12, 19.632], [4.664, 0.665, 16.622], [7.369, 9.3, 23.065], [8.839, 9.306, 21.676], [3.586, 2.3, 21.676], [9.185, 4.259, 17.723], [2.536, 5.701, 17.911], [6.113, 5.803, 21.48], [8.837, 5.803, 21.67], [0.567, 7.337, 14.817], [2.76, 0.455, 16.909], [4.882, 7.68, 19.837], [6.234, 9.818, 16.184], [7.368, 2.302, 23.066], [3.588, 9.299, 21.673], [6.114, 9.297, 21.482], [6.078, 4.054, 23.436], [0.827, 7.551, 23.433], [3.683, 4.08, 18.325], [0.864, 5.799, 21.477], [6.271, 9.271, 19.381], [7.867, 5.997, 17.359], [3.588, 5.8, 21.673], [-0.548, 0.556, 21.966], [-0.214, 0.575, 19.865], [5.072, 5.717, 17.941], [7.524, 7.56, 19.578], [8.955, 7.59, 18.183], [0.962, 2.302, 19.3], [8.519, 7.55, 23.486], [7.583, 3.769, 18.931], [-0.545, 7.552, 21.961], [4.706, 7.55, 21.966], [2.119, 5.8, 23.062], [2.118, 2.302, 23.064], [3.268, 7.55, 23.49], [3.732, 7.445, 18.084], [2.119, 9.299, 23.064], [6.111, 2.301, 21.483], [6.075, 0.551, 23.436], [1.031, 9.338, 19.345], [-0.374, 3.997, 15.67], [2.337, 2.7, 17.472], [4.598, 4.213, 13.341], [6.763, 7.434, 13.167], [8.609, 4.115, 14.055], [7.666, 9.173, 17.562], [1.614, 1.034, 15.448], [-0.194, 5.957, 17.859], [4.053, 3.255, 15.121], [5.259, 2.834, 17.708], [6.032, 6.147, 15.972], [5.201, 8.872, 17.663], [6.553, 5.645, 19.408], [1.508, 3.041, 15.506], [2.23, 3.953, 19.73], [3.68, 1.142, 12.864], [2.591, 4.542, 12.964], [7.025, 3.927, 15.542], [8.942, 0.501, 17.88], [2.458, 7.987, 15.16]]}, "notes_on_the_results": {"known_limit": "Where our DFT code holds a lanthanide's 4f shell in the core, it uses pslibrary's PAW files with an added f projector. That projector was set by agreement with VASP, so a repeat in VASP isn't wholly independent. "}, "run_times": ["melt and quench of 2 cells with the learned potential PET-MAD, 64 runs (164 atoms): 1,989 to 6,169 s each on 4 vCPUs (AMD EPYC, Intel Xeon).", "r²SCAN relaxation in our DFT code, 128 runs (164 atoms): 141 to 1,187 s each on 16 vCPUs (AMD EPYC, Intel Xeon).", "HSE06 single point in our DFT code, 4 runs (164 atoms): 423 to 1,317 s each on 16 vCPUs (AMD EPYC, Intel Xeon)."]}